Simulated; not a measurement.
{"formula": "Cs2CaVBr6", "space_group": "R-3m", "property": "magnetic ground state among collinear orders", "method": {"name": "r²SCAN+U+rVV10 (U = 1 eV on V)", "program": "dft", "known_error": "On oxides and halides with a U in our tests, it told rightly whether a magnet has a net moment or is an antiferromagnet in 158 of 184, missed measured ordered moments by 0.3 μB on average, and gave an order to 10 of 11 that really have none. Its competing phases and elements may have used any of our builds. Put on one zero, their energies agreed within 0.13 meV per atom in nine of ten, but about one magnetic run in fifty ended in another state."}, "notes": ["The moments are spins alone, and a site's is that within a sphere whose radius is about 0.4 of its atom's shortest bond.", "A label such as V1 counts that element's sites, in the structure's order.", "In our tests on five chlorides and bromides, the gap in r²SCAN with a U was up to 1.5 eV too narrow."], "caution": "Some of these results are doubtful; see the notes after them.", "structure": {"cell": {"a": 7.715, "c": 38.857}, "sites": [["Cs", "6c", 0, 0, 0.126], ["Cs", "6c", 0, 0, 0.2911], ["Ca", "6c", 0, 0, 0.4136], ["V", "3a", 0, 0, 0], ["V", "3b", 0, 0, 0.5], ["Br", "18h", 0.1599, 0.8401, 0.0394], ["Br", "18h", 0.1638, 0.8362, 0.4606]], "relaxed_in": "r²SCAN+U+rVV10 (U = 1 eV on V)", "starting_structure": "a calculated one from the Alexandria database"}, "values": {"magnetic_order": "antiferromagnetic", "kind_of_order_is_decided_in_this_method": true, "net_moment_μB_per_formula_unit": 0.0, "site_moments_μB": {"V1": [2.57, -2.57], "V2": [2.58, -2.58]}, "list_of_orders": [{"order": "the ground state's order (spins opposed in 2/3 of the V1–V1 pairs at 7.72 Å and 2/3 of the V1–V2 pairs at 7.86 Å)", "energy_meV_per_magnetic_atom": -0.9}, {"order": "spins opposed in 2/3 of the V1–V1 pairs at 7.72 Å and half of the V1–V2 pairs at 7.86 Å", "energy_meV_per_magnetic_atom": -0.8}, {"order": "spins opposed in 2/3 of the V1–V1 pairs at 7.72 Å and 1/3 of the V1–V2 pairs at 7.86 Å", "energy_meV_per_magnetic_atom": -0.8}, {"order": "parallel spins", "energy_meV_per_magnetic_atom": 0}]}, "ground_state": {"method": "r²SCAN+U+rVV10", "program": "dft", "energy_above_hull_meV_per_atom": 21}, "notes_on_the_results": {"notes": ["By their coarse meshes of k-points, the list's energies can be several meV off.", "Spins are opposed in 2/3 of the V1–V1 pairs at 7.72 Å and in 2/3 of the V2–V2 pairs at 7.72 Å. The spins form alternating (110) layers, 3.9 Å apart. With its spins parallel, the net moment is 3.00 μB per formula unit, which counts the spin outside the spheres too. The spins lie 7.7 Å or more apart and hardly couple, so they would be paramagnetic at all but the lowest temperatures.", "This is the lowest state found from seven collinear starts. The list's distances and energies, per V, are from rougher runs with fewer k-points, on the structure relaxed from parallel spins. With the full k-points, and relaxed only where that promised a gain, this state lies 0.9 meV per V below parallel spins. Relaxing this order promised next to no gain, so its structure is the one to which the parallel start relaxed. The list leaves out further states, from −0.3 up."]}}